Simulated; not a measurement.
{"step": "Ru(cymene)* → Ru(cyclo[C(CH(CH3)2)CHCHC(CH2)CHCH])* + H*", "abbreviations": {"cymene": "p-cymene, C10H14"}, "face": "Ru(0001)", "about": "Part of a network of reactions for the thermal atomic layer deposition of Ru on itself. The slab was cut from the crystal at rev-vdW-DF2's lattice (a = 2.711, c = 4.276 Å), and is 6.4 Å thick, with its lowest 50% of atoms held. In rev-vdW-DF2's tests of this slab with Cl, CO and an adatom, a finer k-mesh than the energies' moved an energy of adsorption by up to 0.01 eV (0.5%), a wider cell (where the site was the same) by 0.01 eV (0.6%), and more held layers by 0.07 eV (3.3%), where the percentages are of those energies' mean size.", "method": "Plane-wave PAW DFT in our DFT code. rev-vdW-DF2 made the structures and vibrations, from starts that learned potentials proposed, and r²SCAN+rVV10, optB88-vdW and RPBE are single points on those structures. optB88-vdW is close kin to rev-vdW-DF2, so their agreement shows little, and RPBE has no dispersion, so it binds large fragments too weakly. A star marks what is adsorbed. Each fragment is alone in its cell on a clean face, where a film that grows is crowded and rough. Energies are electronic, with no zero-point energy unless they say so. The slab is Ru100, with its lowest 50 atoms held, in a cell of 1.59 nm² by 25 Å, with a dipole correction. Its k-mesh is 2×2 shifted for structures and 3×3 shifted for energies, which are extrapolated from a Gaussian smearing of 0.2 eV. Each energy had a search for lower electronic states. rev-vdW-DF2's also tested for a magnet, and the other methods have spin only where it found one. Wavenumbers are with the slab held still, so by the reduced mass the stretch of a bond to one of its atoms is too low, by up to about half where that atom is much the lighter. Reactants and products are each at their lowest found, and apart, from runs that aren't among those timed here. Atoms count as bonded within 1.22 times the sum of their covalent radii plus 0.1 Å, and hollows of different stacking aren't told apart.", "search": "The learned potential PET-MAD began 18 scans and 40 guesses with the bonds half made, and refined the lowest, which it also tried at 24 other places. Another learned potential climbed from 32 copies of the lowest tops. DFT tried 3 of the lowest paths, and a lower one may exist. Moves between sites and conformers are taken to be faster than the step. One calculator jumped between all these structures, which is the likely cause of any warning on its trajectory's energy.", "known_errors": ["Against 15 barriers of small molecules on Ru, Rh, Ir and NiAl, derived from measurements (three are those of functionals that match molecular beams, one of them RPBE), the mean absolute error was 0.41 eV (46% of the mean size) in rev-vdW-DF2, 0.50 (55%) in r²SCAN+rVV10, 0.35 (39%) in optB88-vdW and 0.16 (18%) in RPBE. On average rev-vdW-DF2 put the 7 from the gas 0.56 eV (77%) too low, the 5 splittings on the surface 0.29 eV (31%) too low and the 3 recombinations 0.28 eV (22%) too high. In rev-vdW-DF2, 29 differences between them of over 0.2 eV (0.87 on average) were 58% off, and 86% had the right sign. So rev-vdW-DF2 missed our pass mark (0.2 eV and 25%, with differences under 50% off and 85% right in sign). RPBE met it. Trends between faces are barely tested. No measured case had a halogen, a precursor or a large ligand, or was on Mo or a silicide.", "In all 26 whole reactions that were checked against tabulated enthalpies (of metal halides, carbonyls and RuO₄), all four methods put the way from the gaseous precursor to the film too far uphill, by a mean 1.6 to 1.9 eV a molecule (47% to 57% of the mean size). Their spread doesn't show this error, and how it's shared among the steps is unknown.", "A random 162 steps were searched again on PET-MAD alone, about three times as hard and from another seed. In rev-vdW-DF2 its top was over 0.1 eV lower (about 14% of a typical barrier) in 24, and that much higher in 11. Only 10 of the lower ones were converged saddles that lead to the products, and those were at most 0.5 eV lower.", "As a test of the program alone, VASP made r²SCAN+rVV10 single points on the same structures for 1099 steps of smaller fragments without spin. Its barriers differed from our DFT code's by a mean 0.004 eV (0.6% of their mean size), and by at most 0.03."], "outcome": "The top is a saddle that was converged on DFT's forces, with a negative curvature along its mode. DFT relaxations from its two sides gave the structures before and after it. Those could stop at 0.05 eV/Å, so either may be a shelf and no true minimum.", "top_above_the_reactants_eV": {"rev-vdW-DF2": 0.86, "r²SCAN+rVV10": 0.86, "optB88-vdW": 0.98, "RPBE": 1.04, "range": "0.18 eV, 19% of their mean size (0.12 eV without RPBE)"}, "reaction_energy_eV": {"rev-vdW-DF2": -0.49, "r²SCAN+rVV10": -0.64, "optB88-vdW": -0.2, "RPBE": 0.61, "range": "1.25 eV, 258% of their mean size (0.44 eV without RPBE)", "signs": "differ, but only by RPBE's"}, "rates": {"about": "By transition-state theory, at kT/h over the highest in free energy of the top and the two sides, with no tunnelling, diffusion or count of equivalent paths. Where two fragments meet, a constant is per site, and is to be multiplied by both coverages. The adsorbate's atoms vibrate harmonically on a rigid slab, with imaginary modes and those under 50 cm⁻¹ raised to that, which understates the entropy of what is loosely bound.", "°C": [200, 300, 400], "forward": {"rev-vdW-DF2_zero_point_change_to_the_top_eV": -0.17, "rev-vdW-DF2_prefactor_over_the_top_at_300_°C_per_s": "3.0e+12", "log10_rate_constant_per_s": {"rev-vdW-DF2": [5.1, 6.4, 7.4], "r²SCAN+rVV10": [5.0, 6.4, 7.3], "optB88-vdW": [3.8, 5.3, 6.5], "RPBE": [3.1, 4.8, 6.0], "range": [2.0, 1.6, 1.4], "range_without_RPBE": [1.3, 1.1, 0.9]}}, "backward": {"rev-vdW-DF2_zero_point_change_to_the_top_eV": 0.09, "rev-vdW-DF2_prefactor_over_the_top_at_300_°C_per_s": "6.8e+13", "log10_rate_constant_per_s": {"rev-vdW-DF2": [-1.6, 1.2, 3.1], "r²SCAN+rVV10": [-3.2, -0.2, 1.9], "optB88-vdW": [0.2, 2.6, 4.3], "RPBE": [8.2, 9.2, 10.0], "range": [11.4, 9.4, 8.1], "range_without_RPBE": [3.4, 2.8, 2.4]}}}, "in_rev-vdW-DF2": {"apart": {"Ru(cymene)*": "Ru to 3 Ru", "Ru(cyclo[C(CH(CH3)2)CHCHC(CH2)CHCH])*": "Ru to 3 Ru; C to 1 Ru (×5)", "H*": "H to 3 Ru"}, "along_the_path": {"before": {"eV_against_the_top_on_the_structures_mesh": -0.87, "parting_C2–H3_Å": 1.1, "bonded": "Ru to 3 Ru"}, "top": {"eV_against_the_top_on_the_structures_mesh": 0.0, "parting_C2–H3_Å": 1.57, "bonded": "Ru to 3 Ru; C to 1 Ru; H to 1 Ru"}, "after": {"eV_against_the_top_on_the_structures_mesh": -0.61, "parting_C2–H3_Å": 2.78, "bonded": "Ru to 3 Ru; C to 1 Ru; H to 3 Ru"}}, "at_the_top": {"bonds_to_the_slab_Å": {"Ru1–Ru(s)": [2.39, 2.52, 2.61], "C2–Ru(s)": [2.4], "H3–Ru(s)": [1.72]}, "own_bonds_Å": {"Ru1–C6": 2.31, "C2–C6": 1.48, "Ru1–C7": 2.28, "C6–C7": 1.43, "Ru1–C9": 2.26, "C7–C9": 1.42, "Ru1–C11": 2.27, "C9–C11": 1.43, "C11–C12": 1.51, "C12–C14": 1.54, "C12–C18": 1.53, "Ru1–C22": 2.27, "C11–C22": 1.42, "Ru1–C24": 2.27, "C6–C24": 1.43, "C22–C24": 1.42}, "bader_charge_e": 0.08, "bader_charges_e": {"Ru1": 0.25, "C2": -0.14, "C6": -0.03, "C7": -0.08, "C9": -0.09, "C11": -0.06, "C12": 0.09, "C14": 0.03, "C18": 0.02, "C22": -0.08, "C24": -0.09}, "work_function_eV": {"clean": 5.29, "with_it": 4.24}, "d_band_centre_of_the_bonded_atoms_when_clean_eV": -1.46, "largest_move_of_a_slab_atom_Å": 0.16, "wavenumbers_cm-1": "959i 32 51 55 67 75 86 140 145 186 223 240 252 262 280 292 324 332 365 387 429 467 519 568 606 653 682 709 795 819 838 876 901 904 908 943 977 989 1039 1065 1085 1102 1128 1144 1181 1195 1260 1281 1310 1346 1356 1360 1370 1398 1429 1438 1445 1447 1456 1457 1497 1636 2921 2927 2940 2970 2988 3004 3009 3015 3023 3078 3082 3090 3109", "structure_Å": "Ru1 0.00 0.00 1.86; C2 -2.98 1.51 2.51; H3 -3.50 0.56 1.37; H4 -2.95 2.61 2.52; H5 -3.89 1.18 3.02; C6 -1.75 0.90 3.08; C7 -0.57 1.66 3.31; H8 -0.58 2.73 3.10; C9 0.63 1.05 3.76; H10 1.52 1.66 3.88; C11 0.71 -0.36 3.99; C12 2.01 -0.96 4.47; H13 2.82 -0.36 4.03; C14 2.09 -0.82 6.00; H15 3.06 -1.20 6.37; H16 1.30 -1.40 6.49; H17 1.99 0.23 6.32; C18 2.21 -2.42 4.04; H19 2.10 -2.53 2.95; H20 1.50 -3.10 4.54; H21 3.23 -2.75 4.32; C22 -0.47 -1.12 3.78; H23 -0.45 -2.21 3.90; C24 -1.67 -0.51 3.31; H25 -2.54 -1.14 3.10; Ru(s) -1.62 -0.86 0.02; Ru(s) 1.28 -0.88 0.04; Ru(s) -0.20 1.69 0.01; Ru(s) -2.94 1.58 0.11"}}, "notes": ["Whatever has over nine atoms other than H is in a wider cell than the rest. Each energy is taken against its own cell's clean slab."], "doubts": ["Some of these results are doubtful; see the notes after them."], "notes_on_the_results": {"doubts": ["Ru(cyclo[C(CH(CH3)2)CHCHC(CH2)CHCH])* has a ring that lies on the slab, and holds its Ru by only one carbon, so it's well on the way to splitting."]}, "run_times": ["a search for a fragment's poses with the learned potential PET-MAD (125 atoms): 453 s on 16 vCPUs (AMD EPYC).", "a search for a step's saddles with the learned potential PET-MAD (125 atoms): 1,314 s on 16 vCPUs (AMD EPYC).", "rev-vdW-DF2 search for a saddle and its ends in our DFT code, with the learned potential PET-MAD choosing the steps (125 atoms): 2,818 s on 16 vCPUs (AMD EPYC).", "rev-vdW-DF2 relaxation of a slab in our DFT code (100 atoms): 82 s on 16 vCPUs (AMD EPYC).", "rev-vdW-DF2 single point on a slab in our DFT code, with a search for lower electronic states, 3 runs (100 to 125 atoms): 47 to 1,293 s each on 16 vCPUs (AMD EPYC).", "r²SCAN+rVV10 single point on a slab in our DFT code, with a search for lower electronic states, 2 runs (100 to 125 atoms): 266 to 503 s each on 16 vCPUs (AMD EPYC).", "optB88-vdW single point on a slab in our DFT code, with a search for lower electronic states, 2 runs (100 to 125 atoms): 78 to 219 s each on 16 vCPUs (AMD EPYC).", "RPBE single point on a slab in our DFT code, with a search for lower electronic states, 2 runs (100 to 125 atoms): 54 to 130 s each on 16 vCPUs (AMD EPYC).", "searches for saddles and their ends with a learned potential, and not DFT (125 atoms): 21 s on one shared H100.", "rev-vdW-DF2 force constants of an adsorbate by finite differences in our DFT code, 5 runs (125 atoms): 1,423 to 1,543 s each on 16 vCPUs (AMD EPYC)."]}